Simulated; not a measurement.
{"formula": "Zr3C2Bi", "space_group": "P6_3/mmc", "property": "electric field gradients and quadrupole couplings", "method": {"name": "r²SCAN", "program": "dft", "known_error": "In our tests on 74 crystals, 83 quadrupole couplings of various elements lay typically 10% from the measured ones, and within 25% four times in five, though small ones can be far off."}, "notes": ["The gradients are for atoms at rest. Vzz is the tensor's principal value of largest size. A coupling is the size of eQVzz/h, for the isotope's tabulated quadrupole moment Q (Stone, IAEA, INDC(NDS)-0833, 2021, and for Bi arXiv:2503.19488). A site's number counts its element's sites in the structure's order. The gradients are calculated with harder PAW data than usual, which can change the gradients at elements other than Bi by about a tenth.", "Spin–orbit coupling is left out, which can move the gradients at and beside Bi. In our tests it moved some heavy elements' by next to nothing, and Bi's in Bi₂Se₃ by over half."], "caution": "Some of these results are doubtful; see the notes after them.", "values": {"sites": {"Zr1": {"Vzz_1e21_V_per_m2": null}, "Zr2": {"Vzz_1e21_V_per_m2": 4.7, "asymmetry": 0.0, "isotope": "91Zr", "quadrupole_coupling_size_MHz": 20.0, "highest_NQR_line_MHz": 6.0}, "C": {"Vzz_1e21_V_per_m2": 0.47, "asymmetry": 0.0}, "Bi": {"Vzz_1e21_V_per_m2": -54.8, "asymmetry": 0.0, "Vzz_axis": "along c", "isotope": "209Bi", "quadrupole_coupling_size_MHz": 560, "highest_NQR_line_MHz": 93.3}}}, "structure": {"cell": {"a": 3.424, "c": 19.898}, "sites": [["Zr", "2a", 0, 0, 0], ["Zr", "4f", "1/3", "2/3", 0.127], ["C", "4f", "1/3", "2/3", 0.5702], ["Bi", "2b", 0, 0, 0.25]], "relaxed_in": "r²SCAN", "starting_structure": "a calculated one from the Open Quantum Materials Database"}, "ground_state": {"method": "r²SCAN", "program": "dft", "energy_above_hull_meV_per_atom": 0, "magnetic_order": "none"}, "notes_on_the_results": {"notes": ["In 10²¹ V/m², Vzz comes out as +0.03 (asymmetry 0.00) at Zr1. That isn't given as a value, since it changes much with the k-points.", "By Löwdin's projections, Bi's p orbital along the axis of Vzz holds 1.35 electrons, and the two across it 1.09 each on average. These counts move charge from anions to cations, so they compare only between sites with like neighbours, and to about 0.03 electron. In our tests such counts followed large changes of a gradient, but not always those of about 10%.", "At Zr2 and C, a coarser mesh of k-points may change the gradient by up to a quarter, or by 0.04 × 10²¹ V/m² where it is small."]}, "run_times": {"this_property": ["r²SCAN single point with electric field gradients (12 atoms, 1,444 k-points, 800 eV cutoff): 13 s on 16 vCPUs (AMD EPYC).", "r²SCAN single point with electric field gradients (12 atoms, 675 k-points, 800 eV cutoff): 38 s on 4 vCPUs (AMD EPYC).", "r²SCAN single point (12 atoms, 675 k-points): 23 s on 4 vCPUs (AMD EPYC).", "Together these used 7.5 vCPU-minutes."]}}